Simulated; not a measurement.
{"formula": "Cs2BeHfSe4", "space_group": "Fddd", "property": "electric field gradients and quadrupole couplings", "method": {"name": "r²SCAN+rVV10", "program": "dft", "known_error": "In our tests on 74 crystals, 83 quadrupole couplings of various elements lay typically 10% from the measured ones, and within 25% four times in five, though small ones can be far off."}, "notes": ["The gradients are for atoms at rest. Vzz is the tensor's principal value of largest size. A coupling is the size of eQVzz/h, for the isotope's tabulated quadrupole moment Q (Stone, IAEA, INDC(NDS)-0833, 2021).", "Spin–orbit coupling is left out, which can move the gradients at and beside Hf. In our tests it moved some heavy elements' by next to nothing, and Bi's in Bi₂Se₃ by over half.", "The remaining notes are on the crystal's structure and ground state.", "The gap in r²SCAN+rVV10 is typically 20 to 30% too narrow, by our tests."], "structure": {"origin_choice": 2, "cell": {"a": 5.88, "b": 14.335, "c": 25.603}, "sites": [["Cs", "16g", 0.125, 0.125, 0.4481], ["Be", "8a", 0.125, 0.125, 0.125], ["Hf", "8b", 0.125, 0.125, 0.625], ["Se", "32h", 0.1007, 0.2819, 0.3229]], "relaxed_in": "r²SCAN+rVV10", "starting_structure": "a calculated one from the Alexandria database"}, "values": {"sites": {"Cs": {"Vzz_1e21_V_per_m2": 5.65, "asymmetry": 0.73, "isotope": "133Cs", "quadrupole_coupling_size_MHz": 0.469, "highest_NQR_line_MHz": 0.095}, "Be": {"Vzz_1e21_V_per_m2": -0.075, "asymmetry": 0.05, "Vzz_axis": "along a", "isotope": "9Be", "quadrupole_coupling_size_MHz": 0.096, "highest_NQR_line_MHz": 0.048}, "Hf": {"Vzz_1e21_V_per_m2": -12.4, "asymmetry": 0.2, "isotope": "177Hf", "quadrupole_coupling_size_MHz": 1011, "highest_NQR_line_MHz": 216}, "Se": {"Vzz_1e21_V_per_m2": 11.4, "asymmetry": 0.27}}}, "ground_state": {"method": "r²SCAN+rVV10", "program": "dft", "energy_above_hull_meV_per_atom": 53, "magnetic_order": "none"}, "run_times": {"this_property": ["r²SCAN+rVV10 single point with electric field gradients (16 atoms, 80 k-points): 20 s on 16 vCPUs (Intel Xeon)."]}}